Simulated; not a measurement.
{"formula": "NaSbTe2", "space_group": "R-3m", "property": "Mössbauer parameters", "of": {"nucleus": "121Sb"}, "method": {"name": "r²SCAN+rVV10", "program": "dft", "known_error": "In our tests its isomer shifts missed 16 measured ones by 0.5 mm/s on average, and its quadrupole couplings missed 83 measured ones of various elements, three of them Sb's, by 10% in the median."}, "notes": ["The parameters are for atoms at rest. Velocities are for the γ ray of 37.13 keV. The coupling is eQVzz, for the ground level's tabulated quadrupole moment Q of −543 mb (Stone, IAEA, INDC(NDS)-0833, 2021).", "The isomer shift is against InSb, from the density at the nucleus by a straight line that is fitted to the measured shifts of 16 sites. In our tests that line put InSb itself at +0.47 mm/s, and not at zero. How well it ranks similar crystals hasn't been tested.", "Spin–orbit coupling is left out, which can move the gradients at and beside Sb and Te. In our tests it moved some heavy elements' by next to nothing, and Bi's in Bi₂Se₃ by over half.", "The remaining notes are on the crystal's structure and ground state.", "Without spin–orbit coupling, a narrow gap in r²SCAN+rVV10 of a compound of Sb, Te, Hg or Tl can be too wide as well as too narrow.", "With spin–orbit coupling a gap in r²SCAN+rVV10 is usually too narrow, so it needn't be nearer the real one than the gap without."], "structure": {"cell": {"a": 4.373, "c": 22.466}, "sites": [["Na", "3a", 0, 0, 0], ["Sb", "3b", 0, 0, 0.5], ["Te", "6c", 0, 0, 0.2452]], "relaxed_in": "r²SCAN+rVV10", "starting_structure": "a calculated one from the Materials Project"}, "values": {"sites": {"Sb": {"isomer_shift_mm_per_s": -7.21, "quadrupole_coupling_mm_per_s": -0.75, "Vzz_1e21_V_per_m2": 1.72, "asymmetry": 0, "Vzz_axis": "along c"}}}, "ground_state": {"method": "r²SCAN+rVV10", "program": "dft", "energy_above_hull_meV_per_atom": 0, "magnetic_order": "none"}, "notes_on_the_results": {"notes": ["By Löwdin's projections, Sb's valence shell holds 1.96 s and 2.61 p electrons, of which the p orbital along the axis of Vzz holds 0.86 electrons, and the two across it 0.88 each on average. These counts move charge from anions to cations, so they compare only between sites with like neighbours, and to about 0.03 electron. In our tests an imbalance of under 0.2 electron followed the gradient poorly. In a few test crystals an s electron was worth about −19 mm/s of shift, and a p electron +1."]}, "run_times": {"this_property": ["r²SCAN+rVV10 single point with electric field gradients (4 atoms, 338 k-points): 11 s on 4 vCPUs (Intel Xeon).", "r²SCAN+rVV10 single point (4 atoms, 338 k-points): 11 s on 4 vCPUs (Intel Xeon).", "Together these used 88 vCPU-seconds."]}}